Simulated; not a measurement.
{"material": "SrHf₀.₇₅Sn₀.₂₅O₃/PbHfO₃ on PbHfO₃(001)", "family": "junctions of perovskite oxides", "design": {"substrate": "PbHfO3", "face": "001", "first": "SrHf0.75Sn0.25O3", "second": "PbHfO3"}, "junction": "SrHf₀.₇₅Sn₀.₂₅O₃/PbHfO₃ on PbHfO₃(001)", "structure": "perovskite", "substrate": "PbHfO₃", "face": "(001)", "method": {"program": "dft", "version": "0.2.0 for most permittivities and relaxations of superlattices", "settings": "PAW at 520 eV. Each layer is relaxed in r²SCAN as a strained bulk crystal. Its band edges are those of a dielectric-dependent hybrid, which is PBE0 with its share of exact exchange set once to the inverse of the layer's electronic permittivity in r²SCAN. r²SCAN adds the shifts from a finer k-mesh and from spin–orbit coupling. The potentials at the atoms of an r²SCAN superlattice line up the two layers, whose middles are held while the interfaces relax, and the barriers are the mean of its two interfaces'."}, "check_against_measurements": {"summary": "The barrier for holes was compared with five measured junctions (Schafranek et al., 2011; Treske et al., 2015; Baniecki et al., 2017; Kim et al., 2019; Hoffmann et al., 2026), which are too few for a verdict. Two of the five are photoemission values that their authors think 0.3 and 0.4 eV too small, and two more junctions were left out since laboratories disagree. Its mean error was 0.58 eV in a value, more than the measured values' mean size of 0.34 eV, and 0.43 eV in a change between two junctions, which beats predicting no change (0.73 eV) only through one of the five. Two barriers calculated as 1.1 eV were measured as 0.16 and 0.30 eV, and one calculated as −0.54 eV as 0.15 eV. HSE06, which hadn't been chosen beforehand, did better on the same five, with 0.37 eV in a value and 0.16 eV in a change. The barrier for electrons did worse than predicting no change, with a mean error of 1.2 eV on six junctions, whose values were derived from valence offsets and gaps, or from tunnelling fits that their authors call underestimates (Kim et al., 2017 and 2019; Cho et al., 2021). Alloys and the gaps are unchecked.", "properties": {"barrier for holes": {"bar": "missed, with too few cases, an error in a change of 0.43 eV, against a bar of 0.35 and 0.73 for predicting no change, and an error in a value of 0.58 eV, against a bar of 0.17", "least_change_taken_as_resolved": "0.75 eV"}}, "failed": {"barrier for electrons": "an error in a change of 0.83 eV, against a bar of 0.13 and 0.27 for predicting no change"}}, "warnings": "An alloy is one small ordered cell, the interfaces are undoped, and the atoms don't vibrate. Whether a layer could be grown, or would relax its strain, separate or take another structure, is untested. Each bulk layer keeps a centre of inversion, so a ferroelectric is calculated unpolarised. The superlattice's free planes can polarise. In five junctions with a titanate, barring their moves in the plane changed the r²SCAN line-up by up to 0.05 eV. Relaxed in the DFT code's r²SCAN, eleven alloys' lattice constants lay from 0.1% below to 0.8% above the interpolated ones, so an alloy's strains can be out by that much. Two B cations in equal amounts are in rock-salt order, whose gap may be far from a random alloy's. The layers share an AO plane at one interface and a BO₂ plane at the other, and the barriers are the mean of the two. Those planes leave no charge even where the cations' valences differ, so any electron gas is left out.", "definitions": "The barrier for electrons is the second layer's conduction edge less the first's, and that for holes is the first's valence edge less the second's. Of the four methods, the last is the result, and the only one that the check against measurements speaks of. The substrate only sets the lattice in the plane. Strain is positive under tension, against a lattice that in an alloy is interpolated linearly between calculated ones.", "barriers_from_the_first_layer_into_the_second_eV": {"r²SCAN": {"electrons": -1.058, "holes": -0.627}, "HSE06": {"electrons": -1.168, "holes": -0.935}, "dielectric-dependent hybrid": {"electrons": -1.381, "holes": -1.314}, "that hybrid with spin–orbit coupling": {"electrons": -1.746, "holes": -1.307}}, "calculated_alignment": "straddling (type I)", "layers": [{"material": "SrHf₀.₇₅Sn₀.₂₅O₃", "is_an_ordered_model_of_an_alloy": true, "strains_along_the_cell_vectors_in_the_plane_percent": [0.83, 0.83], "principal_strains_in_the_plane_percent": [0.83, 0.83], "strain_along_the_growth_percent": -0.6, "mean_bonds_A": {"Hf–O": 2.084, "Sn–O": 2.074}, "mean_B_O_B_angles_degrees": {"in the plane": 159.6, "across the plane": 157.0}, "electronic_permittivity_r2scan": 4.01, "share_of_exact_exchange": 0.249, "orbitals_of_the_edges_r2scan": {"valence": {"O 2p": 0.99}, "conduction": {"O 2s": 0.229, "O 2p": 0.122, "Hf 6s": 0.075, "Hf 5d": 0.128, "Sn 5s": 0.275, "Sr 4s": 0.009, "Sr 5s": 0.157}}, "gap_eV": {"r²SCAN": 4.809, "HSE06": 5.798, "dielectric-dependent hybrid": 6.537, "that hybrid with spin–orbit coupling": 6.537}, "structure_before_relaxing_A": {"symbols": ["O", "O", "O", "O", "O", "O", "O", "O", "O", "O", "O", "O", "Hf", "Hf", "Hf", "Sn", "Sr", "Sr", "Sr", "Sr"], "cell": [[5.814, 0.0, 0.0], [0.0, 5.814, 0.0], [0.0, 0.0, 8.113542]], "positions": [[1.30815, 1.59885, -0.202847], [4.21515, 1.30815, 0.202847], [1.59885, 4.50585, -0.202847], [4.50585, 4.21515, 0.202847], [0.290687, 0.0, 2.028385], [2.616313, 2.907, 2.028385], [1.30815, 1.59885, 4.259618], [4.21515, 1.30815, 3.853923], [1.59885, 4.50585, 4.259618], [4.50585, 4.21515, 3.853923], [-0.290687, 0.0, 6.085156], [3.197687, 2.907, 6.085156], [0.0, 0.0, 0.0], [2.907, 2.907, 0.0], [0.0, 0.0, 4.056771], [2.907, 2.907, 4.056771], [2.907, 0.0, 2.028385], [0.0, 2.907, 2.028385], [2.907, 0.0, 6.085156], [0.0, 2.907, 6.085156]]}, "structure_after_relaxing_A": {"symbols": ["O", "O", "O", "O", "O", "O", "O", "O", "O", "O", "O", "O", "Hf", "Hf", "Hf", "Sn", "Sr", "Sr", "Sr", "Sr"], "cell": [[5.814, 0.0, 0.0], [-0.0, 5.814, 0.0], [0.002093, 0.005629, 8.105183]], "positions": [[1.281611, 1.635041, 7.814479], [4.185918, 1.279301, 0.287931], [1.630175, 4.540328, 7.817251], [4.534482, 4.184588, 0.290703], [0.4026, 0.083114, 2.028021], [2.501757, 2.985415, 2.036198], [1.316511, 1.60173, 4.352758], [4.21495, 1.316662, 3.758593], [1.601143, 4.502967, 4.34659], [4.499582, 4.217899, 3.752424], [5.413493, -0.077485, 6.077162], [3.314336, 2.834213, 6.068985], [0.0, 0.0, 0.0], [2.907, 2.907, -0.0], [0.001046, 0.002814, 4.052591], [2.908046, 2.909814, 4.052591], [2.933439, -0.13697, 2.037908], [-0.034586, 2.77411, 2.034832], [2.882654, 0.142599, 6.067274], [0.036679, 3.045519, 6.070351]]}}, {"material": "PbHfO₃", "is_an_ordered_model_of_an_alloy": false, "strains_along_the_cell_vectors_in_the_plane_percent": [0.0, 0.0], "principal_strains_in_the_plane_percent": [0.0, 0.0], "strain_along_the_growth_percent": -0.1, "mean_bonds_A": {"Hf–O": 2.089}, "mean_B_O_B_angles_degrees": {"in the plane": 159.4, "across the plane": 159.1}, "electronic_permittivity_r2scan": 5.77, "share_of_exact_exchange": 0.173, "orbitals_of_the_edges_r2scan": {"valence": {"O 2p": 0.765, "Pb 6s": 0.226}, "conduction": {"O 2s": 0.151, "O 2p": 0.065, "Hf 5s": 0.009, "Hf 6s": 0.007, "Hf 5d": 0.074, "Pb 6p": 0.692}}, "gap_eV": {"r²SCAN": 3.124, "HSE06": 3.696, "dielectric-dependent hybrid": 3.843, "that hybrid with spin–orbit coupling": 3.484}, "structure_before_relaxing_A": {"symbols": ["O", "O", "O", "O", "O", "O", "O", "O", "O", "O", "O", "O", "Hf", "Hf", "Hf", "Hf", "Pb", "Pb", "Pb", "Pb"], "cell": [[5.814, 0.0, 0.0], [0.0, 5.814, 0.0], [0.0, 0.0, 8.222]], "positions": [[1.30815, 1.59885, -0.205556], [4.21515, 1.30815, 0.205556], [1.59885, 4.50585, -0.205556], [4.50585, 4.21515, 0.205556], [0.290692, 0.0, 2.0555], [2.616308, 2.907, 2.0555], [1.30815, 1.59885, 4.316556], [4.21515, 1.30815, 3.905444], [1.59885, 4.50585, 4.316556], [4.50585, 4.21515, 3.905444], [-0.290692, 0.0, 6.1665], [3.197692, 2.907, 6.1665], [0.0, 0.0, 0.0], [2.907, 2.907, 0.0], [0.0, 0.0, 4.111], [2.907, 2.907, 4.111], [2.907, 0.0, 2.0555], [0.0, 2.907, 2.0555], [2.907, 0.0, 6.1665], [0.0, 2.907, 6.1665]]}, "structure_after_relaxing_A": {"symbols": ["O", "O", "O", "O", "O", "O", "O", "O", "O", "O", "O", "O", "Hf", "Hf", "Hf", "Hf", "Pb", "Pb", "Pb", "Pb"], "cell": [[5.814, 0.0, 0.0], [0.0, 5.814, 0.0], [0.0, 0.0, 8.213996]], "positions": [[1.283316, 1.622323, 7.927614], [4.190316, 1.284677, 0.286381], [1.623684, 4.529323, 7.927614], [4.530684, 4.191677, 0.286381], [0.377226, 0.03562, 2.053499], [2.529774, 2.94262, 2.053499], [1.283316, 1.622323, 4.393379], [4.190316, 1.284677, 3.820616], [1.623684, 4.529323, 4.393379], [4.530684, 4.191677, 3.820616], [5.436774, -0.03562, 6.160497], [3.284226, 2.87138, 6.160497], [0.0, -0.0, 0.0], [2.907, 2.907, 0.0], [0.0, -0.0, 4.106998], [2.907, 2.907, 4.106998], [2.946276, -0.061024, 2.053499], [-0.039276, 2.845976, 2.053499], [2.867724, 0.061024, 6.160497], [0.039276, 2.968024, 6.160497]]}}], "superlattice": {"thicknesses_A": {"PbHfO₃": 22.6, "SrHf₀.₇₅Sn₀.₂₅O₃": 26.3}, "atoms_held": [1, 3, 6, 8, 11, 14, 17, 20, 23, 26, 29, 31, 34, 36, 39, 42, 45, 48, 51, 53, 56, 59, 63, 66, 70, 73, 76, 79, 82, 85, 89, 92, 95, 98, 102, 105, 108, 111, 115, 118], "structure_before_relaxing_A": {"symbols": ["O", "O", "O", "O", "O", "O", "O", "O", "O", "O", "O", "O", "O", "O", "O", "O", "O", "O", "O", "O", "O", "O", "O", "O", "O", "O", "O", "O", "O", "O", "O", "O", "O", "Hf", "Hf", "Hf", "Hf", "Hf", "Hf", "Hf", "Hf", "Hf", "Hf", "Hf", "Pb", "Pb", "Pb", "Pb", "Pb", "Pb", "Pb", "Pb", "Pb", "Pb", "Pb", "O", "O", "O", "O", "O", "O", "O", "O", "O", "O", "O", "O", "O", "O", "O", "O", "O", "O", "O", "O", "O", "O", "O", "O", "O", "O", "O", "O", "O", "O", "O", "O", "O", "O", "O", "O", "O", "O", "O", "Hf", "Hf", "Hf", "Hf", "Hf", "Hf", "Hf", "Hf", "Hf", "Hf", "Sn", "Sn", "Sn", "Sr", "Sr", "Sr", "Sr", "Sr", "Sr", "Sr", "Sr", "Sr", "Sr", "Sr", "Sr", "Sr"], "cell": [[5.814, 0.0, 0.0], [0.0, 5.814, 0.0], [0.006802, 0.018294, 48.930334]], "positions": [[1.290118, 1.640617, 48.643952], [1.283316, 1.622323, 7.927614], [1.283316, 1.622323, 16.14161], [4.190316, 1.284677, 8.500377], [4.190316, 1.284677, 16.714373], [1.630486, 4.547617, 48.643952], [1.623684, 4.529323, 7.927614], [1.623684, 4.529323, 16.14161], [4.530684, 4.191677, 8.500377], [4.530684, 4.191677, 16.714373], [0.377226, 0.03562, 2.053499], [0.377226, 0.03562, 10.267495], [0.377226, 0.03562, 18.481491], [2.529774, 2.94262, 2.053499], [2.529774, 2.94262, 10.267495], [2.529774, 2.94262, 18.481491], [1.283316, 1.622323, 4.393379], [1.283316, 1.622323, 12.607375], [1.283316, 1.622323, 20.821371], [4.190316, 1.284677, 3.820616], [4.190316, 1.284677, 12.034612], [4.190316, 1.284677, 20.248608], [1.623684, 4.529323, 4.393379], [1.623684, 4.529323, 12.607375], [1.623684, 4.529323, 20.821371], [4.530684, 4.191677, 3.820616], [4.530684, 4.191677, 12.034612], [4.530684, 4.191677, 20.248608], [5.436774, 5.77838, 6.160497], [5.436774, 5.77838, 14.374493], [3.284226, 2.87138, 6.160497], [3.284226, 2.87138, 14.374493], [3.284226, 2.87138, 22.588489], [0.0, 0.0, 0.0], [5.814, 5.814, 8.213996], [5.814, 5.814, 16.427992], [2.907, 2.907, 8.213996], [2.907, 2.907, 16.427992], [5.814, 5.814, 4.106998], [5.814, 5.814, 12.320994], [5.814, 5.814, 20.53499], [2.907, 2.907, 4.106998], [2.907, 2.907, 12.320994], [2.907, 2.907, 20.53499], [2.946276, 5.752976, 2.053499], [2.946276, 5.752976, 10.267495], [2.946276, 5.752976, 18.481491], [5.774724, 2.845976, 2.053499], [5.774724, 2.845976, 10.267495], [5.774724, 2.845976, 18.481491], [2.867724, 0.061024, 6.160497], [2.867724, 0.061024, 14.374493], [0.039276, 2.968024, 6.160497], [0.039276, 2.968024, 14.374493], [0.039276, 2.968024, 22.588489], [1.280041, 1.630819, 24.324081], [1.282134, 1.636448, 32.429264], [1.284227, 1.642077, 40.534447], [4.186441, 1.280708, 24.902716], [4.188534, 1.286337, 33.007899], [4.190627, 1.291966, 41.113082], [4.185918, 1.279301, 0.287931], [1.628605, 4.536106, 24.326853], [1.630698, 4.541735, 32.432036], [1.632791, 4.547364, 40.537219], [4.535005, 4.185995, 24.905488], [4.537098, 4.191624, 33.010671], [4.539191, 4.197253, 41.115854], [4.534482, 4.184588, 0.290703], [0.403123, 0.084521, 26.642806], [0.405216, 0.09015, 34.747989], [0.407309, 0.095779, 42.853172], [2.50228, 2.986822, 26.650983], [2.504373, 2.992451, 34.756166], [2.506466, 2.99808, 42.861349], [1.317034, 1.603137, 28.967543], [1.319127, 1.608766, 37.072726], [1.32122, 1.614395, 45.177909], [4.215473, 1.318069, 28.373378], [4.217566, 1.323698, 36.478561], [4.219659, 1.329327, 44.583744], [1.601666, 4.504374, 28.961375], [1.603759, 4.510003, 37.066558], [1.605852, 4.515632, 45.171741], [4.500105, 4.219306, 28.367209], [4.502198, 4.224935, 36.472392], [4.504291, 4.230564, 44.577575], [5.411923, 5.732293, 22.586764], [5.414016, 5.737922, 30.691947], [5.416109, 5.743551, 38.79713], [5.418202, 5.74918, 46.902313], [3.314859, 2.83562, 30.68377], [3.316952, 2.841249, 38.788953], [3.319045, 2.846878, 46.894136], [5.814523, 5.815407, 24.614785], [5.816616, 5.821036, 32.719968], [5.818709, 5.826665, 40.825151], [2.907523, 2.908407, 24.614785], [2.909616, 2.914036, 32.719968], [2.911709, 2.919665, 40.825151], [2.907, 2.907, 0.0], [5.815569, 5.818221, 28.667376], [5.817662, 5.82385, 36.772559], [5.819755, 5.829479, 44.877742], [2.908569, 2.911221, 28.667376], [2.910662, 2.91685, 36.772559], [2.912755, 2.922479, 44.877742], [2.933962, 5.678437, 26.652693], [2.936055, 5.684066, 34.757876], [2.938148, 5.689695, 42.863059], [5.779937, 2.775517, 26.649617], [5.78203, 2.781146, 34.7548], [5.784123, 2.786775, 42.859983], [2.881084, 0.138377, 22.576876], [2.883177, 0.144006, 30.682059], [2.88527, 0.149635, 38.787242], [2.887363, 0.155264, 46.892425], [0.037202, 3.046926, 30.685136], [0.039295, 3.052555, 38.790319], [0.041388, 3.058184, 46.895502]]}, "structure_after_relaxing_A": {"symbols": ["O", "O", "O", "O", "O", "O", "O", "O", "O", "O", "O", "O", "O", "O", "O", "O", "O", "O", "O", "O", "O", "O", "O", "O", "O", "O", "O", "O", "O", "O", "O", "O", "O", "Hf", "Hf", "Hf", "Hf", "Hf", "Hf", "Hf", "Hf", "Hf", "Hf", "Hf", "Pb", "Pb", "Pb", "Pb", "Pb", "Pb", "Pb", "Pb", "Pb", "Pb", "Pb", "O", "O", "O", "O", "O", "O", "O", "O", "O", "O", "O", "O", "O", "O", "O", "O", "O", "O", "O", "O", "O", "O", "O", "O", "O", "O", "O", "O", "O", "O", "O", "O", "O", "O", "O", "O", "O", "O", "O", "Hf", "Hf", "Hf", "Hf", "Hf", "Hf", "Hf", "Hf", "Hf", "Hf", "Sn", "Sn", "Sn", "Sr", "Sr", "Sr", "Sr", "Sr", "Sr", "Sr", "Sr", "Sr", "Sr", "Sr", "Sr", "Sr"], "cell": [[5.814, 0.0, 0.0], [0.0, 5.814, 0.0], [0.006802, 0.018294, 48.930334]], "positions": [[1.329484, 1.59432, 48.596936], [1.283316, 1.622323, 7.927614], [1.278556, 1.626561, 16.133212], [4.190316, 1.284677, 8.500377], [4.194985, 1.290298, 16.704433], [1.598518, 4.503241, 48.593813], [1.623684, 4.529323, 7.927614], [1.61574, 4.523109, 16.153247], [4.530684, 4.191677, 8.500377], [4.529742, 4.194057, 16.706533], [0.281236, -0.148743, 2.052202], [0.377226, 0.03562, 10.267495], [0.352074, 0.136983, 18.481087], [2.627081, 2.766819, 2.044123], [2.529774, 2.94262, 10.267495], [2.522137, 2.815828, 18.478523], [1.349838, 1.54723, 4.395046], [1.283316, 1.622323, 12.607375], [1.312167, 1.598922, 20.843377], [4.191995, 1.272685, 3.865721], [4.190316, 1.284677, 12.034612], [4.188828, 1.284966, 20.266877], [1.55453, 4.452673, 4.399481], [1.623684, 4.529323, 12.607375], [1.634792, 4.539763, 20.816307], [4.527996, 4.178777, 3.870483], [4.530684, 4.191677, 12.034612], [4.51303, 4.214133, 20.274912], [5.431348, 5.72292, 6.16491], [5.436774, 5.77838, 14.374493], [3.284721, 2.808601, 6.163167], [3.284226, 2.87138, 14.374493], [3.257566, 2.804402, 22.578836], [0.017768, 0.040819, -0.01977], [5.814, 5.814, 8.213996], [5.815932, 5.800651, 16.422078], [2.907, 2.907, 8.213996], [2.914034, 2.926405, 16.425757], [5.817409, 5.857483, 4.121684], [5.814, 5.814, 12.320994], [5.82749, 5.774837, 20.535886], [2.902248, 2.951738, 4.118922], [2.907, 2.907, 12.320994], [2.911306, 2.940842, 20.532019], [2.973946, 6.062726, 2.044413], [2.946276, 5.752976, 10.267495], [2.972346, 5.892, 18.499134], [5.746047, 3.151391, 2.048473], [5.774724, 2.845976, 10.267495], [5.809269, 2.746685, 18.467782], [2.876331, 0.164438, 6.158438], [2.867724, 0.061024, 14.374493], [0.034629, 3.067476, 6.156585], [0.039276, 2.968024, 14.374493], [0.054104, 2.776672, 22.58127], [1.290913, 1.633628, 24.356907], [1.282134, 1.636448, 32.429264], [1.28458, 1.642019, 40.531541], [4.204503, 1.301851, 24.923145], [4.188534, 1.286337, 33.007899], [4.190727, 1.291981, 41.111038], [4.158762, 1.234941, 0.19158], [1.668929, 4.577208, 24.367864], [1.630698, 4.541735, 32.432036], [1.632946, 4.547405, 40.534364], [4.51621, 4.219483, 24.938607], [4.537098, 4.191624, 33.010671], [4.539764, 4.197139, 41.113841], [4.56902, 4.137478, 0.19566], [0.401195, 0.098896, 26.642221], [0.405216, 0.09015, 34.747989], [0.407884, 0.097677, 42.848043], [2.501006, 2.979296, 26.661379], [2.504373, 2.992451, 34.756166], [2.506269, 2.998812, 42.854889], [1.316414, 1.602626, 28.971455], [1.319127, 1.608766, 37.072726], [1.315176, 1.621135, 45.164613], [4.216246, 1.315447, 28.384098], [4.217566, 1.323698, 36.478561], [4.214556, 1.324423, 44.580538], [1.605696, 4.50685, 28.96233], [1.603759, 4.510003, 37.066558], [1.611648, 4.522625, 45.15729], [4.505888, 4.214569, 28.369511], [4.502198, 4.224935, 36.472392], [4.509638, 4.226998, 44.573639], [5.42983, 5.930491, 22.574479], [5.41426, 5.735533, 30.693336], [5.416109, 5.743551, 38.79713], [5.426419, 5.742452, 46.895873], [3.315675, 2.837062, 30.686329], [3.316952, 2.841249, 38.788953], [3.316094, 2.843722, 46.877949], [5.816768, 5.776884, 24.619472], [5.816616, 5.821036, 32.719968], [5.818754, 5.826658, 40.821707], [2.922049, 2.914369, 24.62966], [2.909616, 2.914036, 32.719968], [2.912239, 2.919451, 40.821177], [2.894798, 2.949769, -0.028733], [5.816172, 5.814342, 28.669966], [5.817662, 5.82385, 36.772559], [5.822971, 5.831677, 44.86908], [2.909997, 2.91088, 28.671913], [2.910662, 2.91685, 36.772559], [2.911229, 2.924255, 44.866566], [2.931956, 5.6857, 26.657841], [2.936055, 5.684066, 34.757876], [2.937971, 5.688034, 42.858547], [5.781659, 2.752363, 26.655775], [5.78203, 2.781146, 34.7548], [5.785047, 2.785655, 42.855644], [2.890265, 0.136727, 22.577858], [2.883909, 0.144585, 30.68305], [2.88527, 0.149635, 38.787242], [2.897057, 0.170723, 46.878975], [0.037095, 3.045604, 30.685447], [0.039295, 3.052555, 38.790319], [0.034543, 3.073438, 46.88474]]}}, "run_times": ["r²SCAN relaxation of a strained layer in the DFT code, 4 runs (20 atoms): 38 to 100 s each on 16 vCPUs (AMD EPYC).", "r²SCAN bands and permittivity of a strained layer in the DFT code, 2 runs (20 atoms): 128 to 214 s each on 16 vCPUs (Intel Xeon).", "r²SCAN, HSE06, dielectric-dependent hybrid and spin–orbit levels of a strained layer in the DFT code, 2 runs (20 atoms): 177 to 195 s each on 16 vCPUs (AMD EPYC).", "r²SCAN relaxation of the superlattice (120 atoms): 480 s on 16 vCPUs (AMD EPYC)."]}